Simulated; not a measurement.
{"formula": "ZrMo", "space_group": "Imma", "property": "optical response and colour of a metal", "method": {"name": "r²SCAN", "program": "dft", "known_error": "In our tests on 21 metals, its reflectance near 633 nm missed the measured one by 4 percentage points in the median, but by 19 to 28 in copper, TiN and AuAl₂, and in an earlier test by 38 in VN."}, "notes": ["The spectrum is that of independent particles, without local fields or spin–orbit coupling. The free electrons' damping isn't calculated, but taken as 0.1 eV. The transitions between bands are smeared by 0.1 eV, and their lifetimes, which would smooth peaks and dips, are left out.", "A reflectance is a flat surface's at normal incidence, and the colour is that of its mirror reflection in daylight. They and ε are means over polarisations. The film is free-standing and has that mean ε, and the sunlight is AM1.5G. The sphere is far smaller than the wavelength, and a value for a range is a mean over photon energy. The dip is the lowest clear local minimum from 390 to 750 nm, and its place is only rough.", "The lowest plasmon is taken as the first energy at which ε₁ rises through zero with an ε₂ under 2, or under 5 if that zero is sharp. The strongest peak of energy loss can lie far higher. Over 8 eV ε₁ often grazes zero, so the plasmon can be many eV wide, and another zero could have counted. Its energy hasn't been tested against measurement."], "structure": {"cell": {"a": 3.318, "b": 4.739, "c": 9.594}, "sites": [["Zr", "4e", 0, 0.25, 0.1153], ["Mo", "4e", 0, 0.25, 0.6451]], "relaxed_in": "r²SCAN", "starting_structure": "a calculated one from the Alexandria database"}, "values": {"unscreened_plasma_energy_of_free_electrons_eV": 5.32, "least_unscreened_plasma_energy_over_polarisations_eV": 4.42, "polarisation_of_plasmon_and_onset": "along a", "lowest_plasmon_eV": 11.06, "interband_onset_eV": null, "reflectance_percent": {"450 nm": 56, "550 nm": 56, "633 nm": 56, "650 nm": 57}, "permittivity_at_633_nm": {"ε1": 4.2, "ε2": 26}, "dip_in_reflectance": {"wavelength_nm": 400, "reflectance_percent": 55}, "interband_ε2": {"0.5 eV": 85, "0.75 eV": 49, "1 eV": 33, "1.25 eV": 28, "1.5 eV": 24, "2 eV": 25, "3 eV": 22, "5 eV": 12}, "colour_CIELAB": {"L*": 80, "a*": 0, "b*": 0, "C*": 0}, "sunlight_absorbed_by_an_opaque_piece_percent": 38, "daylight_through_a_10_nm_film_percent": 17, "width_of_hyperbolic_range_eV": 0.0, "absorption_of_a_small_sphere_in_water_um2_per_um3": {"400 to 700 nm": 10, "700 to 1350 nm": 4.9}, "mean_interband_ε2_from_800_to_2500_nm": 40}, "ground_state": {"method": "r²SCAN", "program": "dft", "energy_above_hull_meV_per_atom": 84, "magnetic_order": "none"}, "notes_on_the_results": {"notes": ["The free electrons' plasma energy is 5.32 eV (6.3 along a, 4.4 along b and 5.0 along c). The plasmon is given for light polarised along a, where the crystal conducts best. That polarisation's ε₁ first rises through zero at 1.63 eV, but with an ε₂ of 24 that is too damped to count as a plasmon. The lowest zero that is sharp, or has little loss, is the plasmon at 11.06 eV.", "For light polarised along a, the ε₂ of the transitions between bands is already over 1 at 0.3 eV, the lowest energy that is looked at, so no onset is given. A clear window, in which it stays under 1 just above the plasmon, is looked for only where the plasmon lies under 5 eV.", "At 633 nm, by axis, ε is 4.0 + 25i along a, −3.3 + 20i along b and 12 + 32i along c. Depending on the polarisation, it reflects 55% along a, 57% along b and 57% along c, a contrast of 2 points.", "The absorption of a small sphere of it in water has no strong, clear peak between 0.5 and 5 eV, but rises to 40 μm² per μm³ by 5 eV. The sphere's plasmon needs ε₁ near −3.5 and a small ε₂.", "From 1.40 eV to 2.07 eV, ε₁ is negative for one polarisation and positive for another, and that is the widest of several such stretches. But to count as hyperbolic it has to be larger in size than ε₂ in both, and no such range is 0.05 eV wide. Within that stretch it comes nearest at 1.64 eV, where ε is 0.19 + 24i along a, −11 + 28i along b and 13 + 18i along c."]}, "run_times": {"this_property": ["r²SCAN single point with independent-particle optics (4 atoms, 960 k-points, 480-point k-mesh for the optics, 71 bands, k·p interpolation between the k-points): 46 s on 4 vCPUs (AMD EPYC)."]}}